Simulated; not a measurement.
{"series": "Ions by the loss of H from GeHX, in the gas", "what_changes": "the ligand X", "about": "These values are gathered from the members' own records, and the series may have further members that aren't given here. A pair of members is compared in the methods that have both. The methods disagree on it if two put it in opposite orders, each by more than any stated margin, and it's otherwise too close to tell if one is within that margin. Signs are counted likewise. A percentage is null where the mean size is within the margin. Agreement between methods doesn't show that they're right.", "quantities": [{"quantity": "the threshold at 0 K of dissociative attachment, with the electron on what is lost, in eV", "methods_and_checks": ["A threshold is the least energy that an electron has to bring for the parts at rest, with no barrier or resonance calculated, and a negative one means that the step gives out energy. Single points in PySCF, in a triple-zeta basis with diffuse functions (quadruple zeta for CCSD(T)), on ωB97X-D3(BJ) structures, with a shared spin–orbit shift and, unless the value is vertical, zero-point energy. A member may never have been made. Each ion has the lowest form that any start reached. Other isomers weren't searched for, and may lie lower. Thresholds of attachment aren't checked against measurements."], "members": [{"member": "e⁻ + GeH2 → GeH + H⁻ (X = H)", "ωB97M-V": 2.14, "PBE0-D3(BJ)": 2.23, "r²SCAN-D4": 2.17, "B2GP-PLYP-D3(BJ)": 2.33, "CCSD(T)": 2.2}, {"member": "e⁻ + GeHMe → GeMe + H⁻ (X = Me)", "ωB97M-V": 2.12, "PBE0-D3(BJ)": 2.2, "r²SCAN-D4": 2.14, "B2GP-PLYP-D3(BJ)": 2.31, "CCSD(T)": 2.19}, {"member": "e⁻ + GeHEt → GeEt + H⁻ (X = Et)", "ωB97M-V": 2.14, "PBE0-D3(BJ)": 2.21, "r²SCAN-D4": 2.16, "B2GP-PLYP-D3(BJ)": 2.32, "CCSD(T)": 2.21}, {"member": "e⁻ + GeH(CF3) → Ge(CF3) + H⁻ (X = CF3, trifluoromethyl)", "ωB97M-V": 2.15, "PBE0-D3(BJ)": 2.23, "r²SCAN-D4": 2.18, "B2GP-PLYP-D3(BJ)": 2.34, "CCSD(T)": 2.22}, {"member": "e⁻ + GeH(vinyl) → Ge(vinyl) + H⁻ (X = vinyl, vinyl)", "ωB97M-V": 2.17, "PBE0-D3(BJ)": 2.24, "r²SCAN-D4": 2.17, "B2GP-PLYP-D3(BJ)": 2.37, "CCSD(T)": 2.24}, {"member": "e⁻ + GeH(SiH3) → Ge(SiH3) + H⁻ (X = SiH3, silyl)", "ωB97M-V": 2.11, "PBE0-D3(BJ)": 2.2, "r²SCAN-D4": 2.14, "B2GP-PLYP-D3(BJ)": 2.3, "CCSD(T)": 2.18}, {"member": "e⁻ + GeH(GeH3) → Ge(GeH3) + H⁻ (X = GeH3, germyl)", "ωB97M-V": 2.11, "PBE0-D3(BJ)": 2.2, "r²SCAN-D4": 2.14, "B2GP-PLYP-D3(BJ)": 2.3, "CCSD(T)": 2.18}, {"member": "e⁻ + GeHF → GeF + H⁻ (X = F)", "ωB97M-V": 2.04, "PBE0-D3(BJ)": 2.13, "r²SCAN-D4": 2.08, "B2GP-PLYP-D3(BJ)": 2.23, "CCSD(T)": 2.12}, {"member": "e⁻ + GeHCl → GeCl + H⁻ (X = Cl)", "ωB97M-V": 2.01, "PBE0-D3(BJ)": 2.09, "r²SCAN-D4": 2.04, "B2GP-PLYP-D3(BJ)": 2.19, "CCSD(T)": 2.08}, {"member": "e⁻ + GeHBr → GeBr + H⁻ (X = Br)", "ωB97M-V": 1.99, "PBE0-D3(BJ)": 2.07, "r²SCAN-D4": 2.02, "B2GP-PLYP-D3(BJ)": 2.17, "CCSD(T)": 2.05}, {"member": "e⁻ + GeHI → GeI + H⁻ (X = I)", "ωB97M-V": 1.97, "PBE0-D3(BJ)": 2.05, "r²SCAN-D4": 1.99, "B2GP-PLYP-D3(BJ)": 2.15, "CCSD(T)": 2.03}, {"member": "e⁻ + GeH(NH2) → Ge(NH2) + H⁻ (X = NH2, amido)", "ωB97M-V": 2.16, "PBE0-D3(BJ)": 2.24, "r²SCAN-D4": 2.18, "B2GP-PLYP-D3(BJ)": 2.34, "CCSD(T)": 2.23}, {"member": "e⁻ + GeH(NMe2) → Ge(NMe2) + H⁻ (X = NMe2, dimethylamido)", "ωB97M-V": 2.18, "PBE0-D3(BJ)": 2.25, "r²SCAN-D4": 2.19, "B2GP-PLYP-D3(BJ)": 2.36, "CCSD(T)": 2.25}, {"member": "e⁻ + GeH(OH) → Ge(OH) + H⁻ (X = OH, hydroxo)", "ωB97M-V": 2.08, "PBE0-D3(BJ)": 2.17, "r²SCAN-D4": 2.12, "B2GP-PLYP-D3(BJ)": 2.27, "CCSD(T)": 2.16}, {"member": "e⁻ + GeH(OMe) → Ge(OMe) + H⁻ (X = OMe, methoxo)", "ωB97M-V": 2.14, "PBE0-D3(BJ)": 2.21, "r²SCAN-D4": 2.16, "B2GP-PLYP-D3(BJ)": 2.32, "CCSD(T)": 2.21}], "agreement": {"margin": 0.05, "all methods": {"on_each_member's_sign": {"agree": 15, "disagree": 0}, "on_each_pair's_order": {"agree": 47, "disagree": 0, "too_close_to_tell": 58}}, "PBE0-D3(BJ) against ωB97M-V": {"on_each_member's_sign": {"agree": 15, "disagree": 0}, "on_each_pair's_order": {"agree": 49, "disagree": 0, "too_close_to_tell": 56}, "mean_difference": 0.0807, "mean_absolute_difference_as_percent_of_the_mean_size": 3.8, "mean_absolute_difference_in_changes_between_members_as_percent_of_their_mean_size": 11.7}, "r²SCAN-D4 against ωB97M-V": {"on_each_member's_sign": {"agree": 15, "disagree": 0}, "on_each_pair's_order": {"agree": 47, "disagree": 0, "too_close_to_tell": 58}, "mean_difference": 0.0247, "mean_absolute_difference_as_percent_of_the_mean_size": 1.2, "mean_absolute_difference_in_changes_between_members_as_percent_of_their_mean_size": 15.2}, "B2GP-PLYP-D3(BJ) against ωB97M-V": {"on_each_member's_sign": {"agree": 15, "disagree": 0}, "on_each_pair's_order": {"agree": 53, "disagree": 0, "too_close_to_tell": 52}, "mean_difference": 0.186, "mean_absolute_difference_as_percent_of_the_mean_size": 8.9, "mean_absolute_difference_in_changes_between_members_as_percent_of_their_mean_size": 8.7}, "CCSD(T) against ωB97M-V": {"on_each_member's_sign": {"agree": 15, "disagree": 0}, "on_each_pair's_order": {"agree": 53, "disagree": 0, "too_close_to_tell": 52}, "mean_difference": 0.0693, "mean_absolute_difference_as_percent_of_the_mean_size": 3.3, "mean_absolute_difference_in_changes_between_members_as_percent_of_their_mean_size": 7.7}}}, {"quantity": "the threshold at 0 K of dissociative ionisation, in eV", "methods_and_checks": ["A threshold is the least energy that an electron has to bring for the parts at rest, with no barrier or resonance calculated, and a negative one means that the step gives out energy. Single points in PySCF, in a triple-zeta basis with diffuse functions (quadruple zeta for CCSD(T)), on ωB97X-D3(BJ) structures, with a shared spin–orbit shift and, unless the value is vertical, zero-point energy. A member may never have been made. Each ion has the lowest form that any start reached. Other isomers weren't searched for, and may lie lower. The check that follows covers only the members that are marked as within it. On 16 measured thresholds of dissociative ionisation (of halomethanes, three hydrides and three carbonyls), ωB97M-V is off by a mean of 0.25 eV (2.1%), which passes the limit of 3% that was set beforehand, as do its trends."], "members": [{"member": "e⁻ + GeH2 → GeH⁺ + H + 2 e⁻ (X = H)", "ωB97M-V": 10.58, "PBE0-D3(BJ)": 10.65, "r²SCAN-D4": 10.84, "B2GP-PLYP-D3(BJ)": 10.57, "CCSD(T)": 10.69}, {"member": "e⁻ + GeHMe → GeMe⁺ + H + 2 e⁻ (X = Me)", "ωB97M-V": 9.78, "PBE0-D3(BJ)": 9.8, "r²SCAN-D4": 9.94, "B2GP-PLYP-D3(BJ)": 9.77, "CCSD(T)": 9.92}, {"member": "e⁻ + GeHEt → GeEt⁺ + H + 2 e⁻ (X = Et)", "ωB97M-V": 9.64, "PBE0-D3(BJ)": 9.62, "r²SCAN-D4": 9.73, "B2GP-PLYP-D3(BJ)": 9.65, "CCSD(T)": 9.8}, {"member": "e⁻ + GeH(CF3) → Ge(CF3)⁺ (rearranged) + H + 2 e⁻ (X = CF3, trifluoromethyl)", "note": "Ge(CF3)⁺ has 1 stretched or broken F–C bond (2.81 Å) and 1 new Ge–F contact at a bonding distance (1.71 Å). So this value isn't comparable with an intact ion's.", "ωB97M-V": 10.09, "PBE0-D3(BJ)": 10.22, "r²SCAN-D4": 10.21, "B2GP-PLYP-D3(BJ)": 10.08, "CCSD(T)": 10.23}, {"member": "e⁻ + GeH(vinyl) → Ge(vinyl)⁺ + H + 2 e⁻ (X = vinyl, vinyl)", "ωB97M-V": 9.68, "PBE0-D3(BJ)": 9.68, "r²SCAN-D4": 9.8, "B2GP-PLYP-D3(BJ)": 9.67, "CCSD(T)": 9.82}, {"member": "e⁻ + GeH(SiH3) → Ge(SiH3)⁺ + H + 2 e⁻ (X = SiH3, silyl)", "ωB97M-V": 10.32, "PBE0-D3(BJ)": 10.34, "r²SCAN-D4": 10.52, "B2GP-PLYP-D3(BJ)": 10.28, "CCSD(T)": 10.42}, {"member": "e⁻ + GeHF → GeF⁺ + H + 2 e⁻ (X = F)", "ωB97M-V": 10.23, "PBE0-D3(BJ)": 10.28, "r²SCAN-D4": 10.39, "B2GP-PLYP-D3(BJ)": 10.21, "CCSD(T)": 10.34}, {"member": "e⁻ + GeHCl → GeCl⁺ + H + 2 e⁻ (X = Cl)", "ωB97M-V": 10.08, "PBE0-D3(BJ)": 10.1, "r²SCAN-D4": 10.19, "B2GP-PLYP-D3(BJ)": 10.04, "CCSD(T)": 10.17}, {"member": "e⁻ + GeHBr → GeBr⁺ + H + 2 e⁻ (X = Br)", "ωB97M-V": 10.01, "PBE0-D3(BJ)": 10.0, "r²SCAN-D4": 10.09, "B2GP-PLYP-D3(BJ)": 9.94, "CCSD(T)": 10.08}, {"member": "e⁻ + GeHI → GeI⁺ + H + 2 e⁻ (X = I)", "ωB97M-V": 9.93, "PBE0-D3(BJ)": 9.89, "r²SCAN-D4": 9.96, "B2GP-PLYP-D3(BJ)": 9.8, "CCSD(T)": 9.93}, {"member": "e⁻ + GeH(NH2) → Ge(NH2)⁺ + H + 2 e⁻ (X = NH2, amido)", "ωB97M-V": 9.68, "PBE0-D3(BJ)": 9.71, "r²SCAN-D4": 9.83, "B2GP-PLYP-D3(BJ)": 9.66, "CCSD(T)": 9.79}, {"member": "e⁻ + GeH(NMe2) → Ge(NMe2)⁺ + H + 2 e⁻ (X = NMe2, dimethylamido)", "ωB97M-V": 9.34, "PBE0-D3(BJ)": 9.33, "r²SCAN-D4": 9.44, "B2GP-PLYP-D3(BJ)": 9.26, "CCSD(T)": 9.41}, {"member": "e⁻ + GeH(OH) → Ge(OH)⁺ + H + 2 e⁻ (X = OH, hydroxo)", "ωB97M-V": 9.62, "PBE0-D3(BJ)": 9.67, "r²SCAN-D4": 9.77, "B2GP-PLYP-D3(BJ)": 9.6, "CCSD(T)": 9.76}, {"member": "e⁻ + GeH(OMe) → Ge(OMe)⁺ + H + 2 e⁻ (X = OMe, methoxo)", "ωB97M-V": 9.32, "PBE0-D3(BJ)": 9.33, "r²SCAN-D4": 9.4, "B2GP-PLYP-D3(BJ)": 9.23, "CCSD(T)": 9.39}], "agreement": {"margin": 0.05, "all methods": {"on_each_member's_sign": {"agree": 14, "disagree": 0}, "on_each_pair's_order": {"agree": 82, "disagree": 0, "too_close_to_tell": 9}}, "PBE0-D3(BJ) against ωB97M-V": {"on_each_member's_sign": {"agree": 14, "disagree": 0}, "on_each_pair's_order": {"agree": 83, "disagree": 0, "too_close_to_tell": 8}, "mean_difference": 0.0229, "mean_absolute_difference_as_percent_of_the_mean_size": 0.3, "mean_absolute_difference_in_changes_between_members_as_percent_of_their_mean_size": 11.1}, "r²SCAN-D4 against ωB97M-V": {"on_each_member's_sign": {"agree": 14, "disagree": 0}, "on_each_pair's_order": {"agree": 83, "disagree": 0, "too_close_to_tell": 8}, "mean_difference": 0.129, "mean_absolute_difference_as_percent_of_the_mean_size": 1.3, "mean_absolute_difference_in_changes_between_members_as_percent_of_their_mean_size": 15.1}, "B2GP-PLYP-D3(BJ) against ωB97M-V": {"on_each_member's_sign": {"agree": 14, "disagree": 0}, "on_each_pair's_order": {"agree": 84, "disagree": 0, "too_close_to_tell": 7}, "mean_difference": -0.0386, "mean_absolute_difference_as_percent_of_the_mean_size": 0.4, "mean_absolute_difference_in_changes_between_members_as_percent_of_their_mean_size": 10.2}, "CCSD(T) against ωB97M-V": {"on_each_member's_sign": {"agree": 14, "disagree": 0}, "on_each_pair's_order": {"agree": 83, "disagree": 0, "too_close_to_tell": 8}, "mean_difference": 0.104, "mean_absolute_difference_as_percent_of_the_mean_size": 1.0, "mean_absolute_difference_in_changes_between_members_as_percent_of_their_mean_size": 10.9}}}, {"quantity": "the threshold at 0 K of dissociative attachment, with the electron on what remains, in eV", "methods_and_checks": ["A threshold is the least energy that an electron has to bring for the parts at rest, with no barrier or resonance calculated, and a negative one means that the step gives out energy. Single points in PySCF, in a triple-zeta basis with diffuse functions (quadruple zeta for CCSD(T)), on ωB97X-D3(BJ) structures, with a shared spin–orbit shift and, unless the value is vertical, zero-point energy. A member may never have been made. Each ion has the lowest form that any start reached. Other isomers weren't searched for, and may lie lower. Thresholds of attachment aren't checked against measurements."], "members": [{"member": "e⁻ + GeH2 → GeH⁻ + H (X = H)", "ωB97M-V": 1.84, "PBE0-D3(BJ)": 1.59, "r²SCAN-D4": 1.5, "B2GP-PLYP-D3(BJ)": 1.76, "CCSD(T)": 1.77}, {"member": "e⁻ + GeHMe → GeMe⁻ + H (X = Me)", "ωB97M-V": 2.17, "PBE0-D3(BJ)": 1.94, "r²SCAN-D4": 1.86, "B2GP-PLYP-D3(BJ)": 2.07, "CCSD(T)": 2.09}, {"member": "e⁻ + GeHEt → GeEt⁻ + H (X = Et)", "ωB97M-V": 2.14, "PBE0-D3(BJ)": 1.89, "r²SCAN-D4": 1.81, "B2GP-PLYP-D3(BJ)": 2.03, "CCSD(T)": 2.04}, {"member": "e⁻ + GeH(CF3) → Ge(CF3)⁻ + H (X = CF3, trifluoromethyl)", "ωB97M-V": 1.22, "PBE0-D3(BJ)": 1.03, "r²SCAN-D4": 0.94, "B2GP-PLYP-D3(BJ)": 1.12, "CCSD(T)": 1.15}, {"member": "e⁻ + GeH(vinyl) → Ge(vinyl)⁻ + H (X = vinyl, vinyl)", "ωB97M-V": 1.96, "PBE0-D3(BJ)": 1.7, "r²SCAN-D4": 1.6, "B2GP-PLYP-D3(BJ)": 1.88, "CCSD(T)": 1.88}, {"member": "e⁻ + GeH(SiH3) → Ge(SiH3)⁻ + H (X = SiH3, silyl)", "ωB97M-V": 1.31, "PBE0-D3(BJ)": 1.09, "r²SCAN-D4": 0.99, "B2GP-PLYP-D3(BJ)": 1.24, "CCSD(T)": 1.24}, {"member": "e⁻ + GeHF → GeF⁻ + H (X = F)", "ωB97M-V": 1.9, "PBE0-D3(BJ)": 1.67, "r²SCAN-D4": 1.63, "B2GP-PLYP-D3(BJ)": 1.82, "CCSD(T)": 1.87}, {"member": "e⁻ + GeHCl → GeCl⁻ + H (X = Cl)", "ωB97M-V": 1.55, "PBE0-D3(BJ)": 1.35, "r²SCAN-D4": 1.32, "B2GP-PLYP-D3(BJ)": 1.46, "CCSD(T)": 1.5}, {"member": "e⁻ + GeHBr → GeBr⁻ + H (X = Br)", "ωB97M-V": 1.43, "PBE0-D3(BJ)": 1.25, "r²SCAN-D4": 1.22, "B2GP-PLYP-D3(BJ)": 1.36, "CCSD(T)": 1.38}, {"member": "e⁻ + GeHI → GeI⁻ + H (X = I)", "ωB97M-V": 1.27, "PBE0-D3(BJ)": 1.11, "r²SCAN-D4": 1.08, "B2GP-PLYP-D3(BJ)": 1.22, "CCSD(T)": 1.22}, {"member": "e⁻ + GeH(NH2) → Ge(NH2)⁻ + H (X = NH2, amido)", "ωB97M-V": 2.76, "PBE0-D3(BJ)": 2.54, "r²SCAN-D4": 2.51, "B2GP-PLYP-D3(BJ)": 2.69, "CCSD(T)": 2.72}, {"member": "e⁻ + GeH(NMe2) → Ge(NMe2)⁻ + H (X = NMe2, dimethylamido)", "note": "The singlet of Ge(NMe2)⁻ lies too close to its triplet to be sure of its spin.", "ωB97M-V": 2.68, "PBE0-D3(BJ)": 2.45, "r²SCAN-D4": 2.42, "B2GP-PLYP-D3(BJ)": 2.62, "CCSD(T)": 2.65}, {"member": "e⁻ + GeH(OH) → Ge(OH)⁻ + H (X = OH, hydroxo)", "ωB97M-V": 2.31, "PBE0-D3(BJ)": 2.08, "r²SCAN-D4": 2.05, "B2GP-PLYP-D3(BJ)": 2.24, "CCSD(T)": 2.28}, {"member": "e⁻ + GeH(OMe) → Ge(OMe)⁻ + H (X = OMe, methoxo)", "ωB97M-V": 2.29, "PBE0-D3(BJ)": 2.04, "r²SCAN-D4": 2.01, "B2GP-PLYP-D3(BJ)": 2.21, "CCSD(T)": 2.24}], "agreement": {"margin": 0.05, "all methods": {"on_each_member's_sign": {"agree": 14, "disagree": 0}, "on_each_pair's_order": {"agree": 85, "disagree": 0, "too_close_to_tell": 6}}, "PBE0-D3(BJ) against ωB97M-V": {"on_each_member's_sign": {"agree": 14, "disagree": 0}, "on_each_pair's_order": {"agree": 86, "disagree": 0, "too_close_to_tell": 5}, "mean_difference": -0.221, "mean_absolute_difference_as_percent_of_the_mean_size": 11.6, "mean_absolute_difference_in_changes_between_members_as_percent_of_their_mean_size": 5.6}, "r²SCAN-D4 against ωB97M-V": {"on_each_member's_sign": {"agree": 14, "disagree": 0}, "on_each_pair's_order": {"agree": 85, "disagree": 0, "too_close_to_tell": 6}, "mean_difference": -0.278, "mean_absolute_difference_as_percent_of_the_mean_size": 14.5, "mean_absolute_difference_in_changes_between_members_as_percent_of_their_mean_size": 9.8}, "B2GP-PLYP-D3(BJ) against ωB97M-V": {"on_each_member's_sign": {"agree": 14, "disagree": 0}, "on_each_pair's_order": {"agree": 87, "disagree": 0, "too_close_to_tell": 4}, "mean_difference": -0.0793, "mean_absolute_difference_as_percent_of_the_mean_size": 4.1, "mean_absolute_difference_in_changes_between_members_as_percent_of_their_mean_size": 3.1}, "CCSD(T) against ωB97M-V": {"on_each_member's_sign": {"agree": 14, "disagree": 0}, "on_each_pair's_order": {"agree": 86, "disagree": 0, "too_close_to_tell": 5}, "mean_difference": -0.0571, "mean_absolute_difference_as_percent_of_the_mean_size": 3.0, "mean_absolute_difference_in_changes_between_members_as_percent_of_their_mean_size": 4.2}}}]}